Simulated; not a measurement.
{"step": "Ta(CH3O)(NH3)* → Ta(CH3O)(NH2)* + H*", "face": "ε-TaN(10-11)", "about": "Part of a network of reactions for the thermal atomic layer deposition of TaN on itself. The slab was cut from the crystal at rev-vdW-DF2's lattice (a = 5.210, c = 2.913 Å), and is 9.2 Å thick, with its lowest 58% of atoms held and N outermost. In rev-vdW-DF2 it had the lowest surface energy of 12 endings with the film's own formula, of 4 low-index faces that aren't polar, each in its smallest cell. In rev-vdW-DF2's tests of this slab with Cl, CO and an adatom, a finer k-mesh than the energies' moved an energy of adsorption by up to 0.02 eV (0.7%), a wider cell (where the site was the same) by 0.006 eV (0.3%), and more held layers by 0.03 eV (1.1%), where the percentages are of those energies' mean size. Vibrations are taken on a rigid slab, so by the reduced mass the stretch of a bond to one of its N, other than H's, can be a quarter or more too low. The film is taken to be this form of the crystal, though it may grow in another, or be amorphous.", "method": "Plane-wave PAW DFT in our DFT code. rev-vdW-DF2 made the structures and vibrations, from starts that learned potentials proposed, and r²SCAN+rVV10, optB88-vdW and RPBE are single points on those structures. optB88-vdW is close kin to rev-vdW-DF2, so their agreement shows little, and RPBE has no dispersion, so it binds large fragments too weakly. A star marks what is adsorbed. Each fragment is alone in its cell on a clean face, where a film that grows is crowded and rough. Energies are electronic, with no zero-point energy unless they say so. The slab is Ta48N48, with its lowest 56 atoms held, in a cell of 1.12 nm² by 27.5 Å, with a dipole correction. Its k-mesh is 2×2 shifted for structures and 3×3 shifted for energies, which are extrapolated from a Gaussian smearing of 0.2 eV. Each energy had a search for lower electronic states. rev-vdW-DF2's also tested for a magnet, and the other methods have spin only where it found one. Wavenumbers are with the slab held still, so by the reduced mass the stretch of a bond to one of its atoms is too low, by up to about half where that atom is much the lighter. Reactants and products are each at their lowest found, and apart, from runs that aren't among those timed here. Atoms count as bonded within 1.22 times the sum of their covalent radii plus 0.1 Å, and hollows of different stacking aren't told apart.", "search": "The learned potential PET-MAD began 18 scans and 40 guesses with the bonds half made, and refined the lowest, which it also tried at 24 other places. Another learned potential climbed from 32 copies of the lowest tops. DFT tried 4 of the lowest paths, and a lower one may exist. Moves between sites and conformers are taken to be faster than the step. One calculator jumped between all these structures, which is the likely cause of any warning on its trajectory's energy.", "known_errors": ["Against 15 barriers of small molecules on Ru, Rh, Ir and NiAl, derived from measurements (three are those of functionals that match molecular beams, one of them RPBE), the mean absolute error was 0.41 eV (46% of the mean size) in rev-vdW-DF2, 0.50 (55%) in r²SCAN+rVV10, 0.35 (39%) in optB88-vdW and 0.16 (18%) in RPBE. On average rev-vdW-DF2 put the 7 from the gas 0.56 eV (77%) too low, the 5 splittings on the surface 0.29 eV (31%) too low and the 3 recombinations 0.28 eV (22%) too high. In rev-vdW-DF2, 29 differences between them of over 0.2 eV (0.87 on average) were 58% off, and 86% had the right sign. So rev-vdW-DF2 missed our pass mark (0.2 eV and 25%, with differences under 50% off and 85% right in sign). RPBE met it. Trends between faces are barely tested. No measured case had a halogen, a precursor or a large ligand, or was on Mo or a silicide.", "In all 26 whole reactions that were checked against tabulated enthalpies (of metal halides, carbonyls and RuO₄), all four methods put the way from the gaseous precursor to the film too far uphill, by a mean 1.6 to 1.9 eV a molecule (47% to 57% of the mean size). Their spread doesn't show this error, and how it's shared among the steps is unknown.", "A random 162 steps were searched again on PET-MAD alone, about three times as hard and from another seed. In rev-vdW-DF2 its top was over 0.1 eV lower (about 14% of a typical barrier) in 24, and that much higher in 11. Only 10 of the lower ones were converged saddles that lead to the products, and those were at most 0.5 eV lower.", "As a test of the program alone, VASP made r²SCAN+rVV10 single points on the same structures for 1099 steps of smaller fragments without spin. Its barriers differed from our DFT code's by a mean 0.004 eV (0.6% of their mean size), and by at most 0.03."], "outcome": "The top is a saddle that was converged on DFT's forces, with a negative curvature along its mode. DFT relaxations from its two sides gave the structures before and after it. Those could stop at 0.05 eV/Å, so either may be a shelf and no true minimum.", "top_above_the_reactants_eV": {"rev-vdW-DF2": 0.51, "r²SCAN+rVV10": 0.55, "optB88-vdW": 0.54, "RPBE": 0.64, "range": "0.13 eV, 23% of their mean size (0.04 eV without RPBE)"}, "reaction_energy_eV": {"rev-vdW-DF2": -1.56, "r²SCAN+rVV10": -1.64, "optB88-vdW": -1.56, "RPBE": -1.41, "range": "0.23 eV, 15% of their mean size (0.08 eV without RPBE)", "signs": "agree"}, "rates": {"about": "By transition-state theory, at kT/h over the highest in free energy of the top and the two sides, with no tunnelling, diffusion or count of equivalent paths. Where two fragments meet, a constant is per site, and is to be multiplied by both coverages. The adsorbate's atoms vibrate harmonically on a rigid slab, with imaginary modes and those under 50 cm⁻¹ raised to that, which understates the entropy of what is loosely bound.", "°C": [200, 300, 400], "forward": {"rev-vdW-DF2_zero_point_change_to_the_top_eV": -0.17, "rev-vdW-DF2_prefactor_over_the_top_at_300_°C_per_s": "2.2e+12", "log10_rate_constant_per_s": {"rev-vdW-DF2": [8.7, 9.4, 9.8], "r²SCAN+rVV10": [8.3, 9.0, 9.6], "optB88-vdW": [8.5, 9.2, 9.7], "RPBE": [7.3, 8.2, 8.9], "range": [1.4, 1.2, 0.9], "range_without_RPBE": [0.4, 0.4, 0.2]}}, "backward": {"rev-vdW-DF2_zero_point_change_to_the_top_eV": -0.06, "rev-vdW-DF2_prefactor_over_the_top_at_300_°C_per_s": "9.9e+12", "log10_rate_constant_per_s": {"rev-vdW-DF2": [-8.6, -4.7, -2.1], "r²SCAN+rVV10": [-9.8, -5.7, -2.9], "optB88-vdW": [-8.7, -4.9, -2.2], "RPBE": [-8.3, -4.5, -1.9], "range": [1.5, 1.2, 1.0], "range_without_RPBE": [1.2, 1.0, 0.8]}}}, "in_rev-vdW-DF2": {"apart": {"Ta(CH3O)(NH3)*": "Ta to 2 N and 4 Ta", "Ta(CH3O)(NH2)*": "Ta to 2 N and 4 Ta; N to 1 Ta", "H*": "H to 2 Ta"}, "along_the_path": {"before": {"eV_against_the_top_on_the_structures_mesh": -0.53, "parting_N7–H9_Å": 1.03, "bonded": "Ta to 2 N and 4 Ta"}, "top": {"eV_against_the_top_on_the_structures_mesh": 0.0, "parting_N7–H9_Å": 1.32, "bonded": "Ta to 2 N and 4 Ta; N to 1 Ta; H to 1 Ta"}, "after": {"eV_against_the_top_on_the_structures_mesh": -1.94, "parting_N7–H9_Å": 2.52, "bonded": "Ta to 2 N and 4 Ta; N to 1 Ta; H to 2 Ta"}}, "at_the_top": {"bonds_to_the_slab_Å": {"Ta1–N(s)": [2.1, 2.11], "Ta1–Ta(s)": [2.85, 2.94, 3.18, 3.31], "N7–Ta(s)": [2.55], "H9–Ta(s)": [2.02]}, "own_bonds_Å": {"Ta1–O6": 1.89, "C2–O6": 1.4, "Ta1–N7": 2.24, "N7–H9": 1.32}, "bader_charge_e": 0.6, "bader_charges_e": {"Ta1": 1.57, "C2": 0.54, "O6": -1.16, "N7": -1.16}, "work_function_eV": {"clean": 4.28, "with_it": 3.58}, "d_band_centre_of_the_bonded_atoms_when_clean_eV": 0.95, "largest_move_of_a_slab_atom_Å": 0.19, "wavenumbers_cm-1": "1264i 45 54 69 84 119 160 177 209 222 274 415 436 494 635 864 1115 1134 1136 1145 1414 1425 1438 1441 1480 2910 2973 2981 3290 3388", "structure_Å": "Ta1 0.00 0.00 1.06; C2 0.63 -1.93 3.56; H3 1.71 -2.12 3.48; H4 0.38 -1.69 4.60; H5 0.09 -2.85 3.27; O6 0.26 -0.87 2.72; N7 0.40 2.12 1.68; H8 1.15 2.00 2.38; H9 1.05 3.06 1.03; H10 -0.38 2.64 2.10; Ta(s) -1.77 0.16 -1.28; Ta(s) 0.21 -2.51 -0.88; Ta(s) 0.25 2.73 -0.79; N(s) 0.29 0.66 -0.92; Ta(s) 2.39 0.02 -0.49; N(s) -1.26 -1.40 0.13"}}, "run_times": ["a search for a fragment's poses with the learned potential PET-MAD (106 atoms): 935 s on 16 vCPUs (Intel Xeon).", "a search for a step's saddles with the learned potential PET-MAD (106 atoms): 1,524 s on 16 vCPUs (AMD EPYC).", "rev-vdW-DF2 search for a saddle and its ends in our DFT code, with the learned potential PET-MAD choosing the steps, 2 runs (106 atoms): 1,265 to 2,773 s each on 16 vCPUs (AMD EPYC, Intel Xeon).", "rev-vdW-DF2 relaxation of a slab in our DFT code (96 atoms): 72 s on 16 vCPUs (AMD EPYC).", "rev-vdW-DF2 single point on a slab in our DFT code, with a search for lower electronic states, 3 runs (96 to 106 atoms): 88 to 1,520 s each on 16 vCPUs (AMD EPYC, Intel Xeon).", "r²SCAN+rVV10 single point on a slab in our DFT code, with a search for lower electronic states, 2 runs (96 to 106 atoms): 280 to 692 s each on 16 vCPUs (AMD EPYC, Intel Xeon).", "optB88-vdW single point on a slab in our DFT code, with a search for lower electronic states, 2 runs (96 to 106 atoms): 127 to 133 s each on 16 vCPUs (AMD EPYC, Intel Xeon).", "RPBE single point on a slab in our DFT code, with a search for lower electronic states, 2 runs (96 to 106 atoms): 103 to 115 s each on 16 vCPUs (AMD EPYC, Intel Xeon).", "searches for saddles and their ends with a learned potential, and not DFT (106 atoms): 19 s on one shared H100.", "rev-vdW-DF2 force constants of an adsorbate by finite differences in our DFT code, 2 runs (106 atoms): 2,443 to 2,948 s each on 16 vCPUs (Intel Xeon)."]}